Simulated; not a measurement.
{"material": "CaGa2Al2", "space_group": "I4/mmm (139)", "method": "Plane-wave PAW DFT in our DFT code, on a perfect, fully ordered crystal, which may really be disordered, or stable only at another pressure or temperature. The main method, r²SCAN, relaxed it at 0 K within its space group, and searched its primitive cell for a lower electronic or magnetic state. Its Fermi surface is in r²SCAN, PBEsol, LAK (the meta-GGA of Lebeda, Aschebrock and Kümmel), HSE06 and r²SCAN with spin–orbit coupling, all from that structure and any moments, with no further search. Spin–orbit coupling is left out unless it's named. The interpolated bands were cut into sheets at a row of energies, for a thermal mean at 295 K, and Chambers's formula was summed over the electrons' semiclassical orbits on them, without magnetic breakdown. Except in any section on phonons, the scattering isn't calculated. Every state is assumed to have either the same mean free path λ or the same relaxation time, whose size then cancels from the weak-field Hall coefficient. In r²SCAN, PBEsol, LAK, HSE06 and r²SCAN with spin–orbit coupling the sheets are the program's coarser ones, since the run with the usual ones failed. The Hall tensors for assumed scattering in r²SCAN, PBEsol, LAK, HSE06 and r²SCAN with spin–orbit coupling, at 295 K, and any bands' parts of them, come instead from further runs, in which our own code summed the weak-field limit of Chambers's formula over the sheets' triangles, with no orbits. Those sheets were cut at the usual accuracy, though in LAK, HSE06 and r²SCAN with spin–orbit coupling without the program's optional refinement.", "definitions": "The Hall tensor R is that of E = (R B) × J, and is negative for electrons. Its mean is a third of its trace. The Hall density is 1/|eR|, from that mean, and counts the carriers only for a single round pocket. ρλ is the resistivity times an equal path, and its mean is that of the mean conductivity. The Hall mobility is the size of the mean R over the mean resistivity, so in an anisotropic metal it mixes directions. It's left out where the anisotropy is extreme, or puts it above the mobility for every choice of axes. The ballistic conductance is per area of the named plane. x lies along a, y in the plane of a and b, and z at right angles to both.", "tests": "Our tests, as shares of a Hall tensor's largest component (or of 0.5e-10 m³/C, if that is more), for assumed scattering: in the main method, finer meshes and sheets moved about 4,000 metals' tensors at 0 K by a median 0.3%, about one in 100 by over 10%, and the worst by 56%. Our own sum over the triangles stands in for the orbits where the usual sheets failed, where ρλ differs over tenfold between directions, or where the tensors at 0 and 295 K lie very far apart. In PBEsol, VASP with BoltzTraP2 repeated 131 cells of up to 8 atoms within a median 2.5% for equal paths and 5% for equal times, though a tenth were over about 20% off, and the worst 73%. The finer settings moved the mean transverse magnetoresistance at 100 T nm by a median 0.3% of itself and up to 20%, where it's over 0.001%. HSE06's k-mesh is twice as coarse as the others', and neither it nor the phonons' meshes were tested.", "lab_check": "Our Hall coefficients missed their lab check, which was fixed beforehand for equal paths. In 15 nonmagnetic compounds at room temperature, two of them silicides and none an aluminide, the main method's differed from the measured ones by a median 59%, with one sign wrong, and 5 of 14 elements' signs were wrong too. For equal times the compounds' differed by 57%, with no sign wrong. With the phonons' own scattering they differed by 39%, with no sign wrong, in the 14 that gave a value. Most of the measurements are of films or were read off figures, and three doubtful ones were left out. Other studies of three of our worst misses, which we looked for only afterwards, differ from those used by up to tenfold and lie nearer to ours, so these figures may overstate our errors up to twofold.", "doubts": ["Some of these results are doubtful; see the notes after them."], "with_the_phonons'_scattering": "Its phonons weren't calculated, so its stability is unchecked too.", "Hall_coefficient_at_295_K_for_assumed_scattering_1e-10_m3_C": {"r²SCAN": {"equal_mean_free_paths": {"field along a": 1.46, "field along c": -3.16, "mean": -0.08}, "equal_relaxation_times": {"field along a": 2.77, "field along c": -1.85, "mean": 1.23}}, "PBEsol": {"equal_mean_free_paths": {"field along a": 1.56, "field along c": -1.8, "mean": 0.439}, "equal_relaxation_times": {"field along a": 2.15, "field along c": -1.44, "mean": 0.957}}, "LAK": {"equal_mean_free_paths": {"field along a": 1.39, "field along c": -2.65, "mean": 0.045}, "equal_relaxation_times": {"field along a": 2.93, "field along c": -1.91, "mean": 1.32}}, "HSE06": {"equal_mean_free_paths": {"field along a": 1.67, "field along c": -2.97, "mean": 0.125}, "equal_relaxation_times": {"field along a": 2.69, "field along c": -1.63, "mean": 1.25}}, "r²SCAN with spin–orbit coupling": {"equal_mean_free_paths": {"field along a": 1.44, "field along c": -3.39, "mean": -0.17}, "equal_relaxation_times": {"field along a": 2.89, "field along c": -2.11, "mean": 1.22}}}, "its_mean_for_equal_paths": {"sign": "The methods disagree on its sign.", "range_across_methods_1e-10_m3_C": 0.609, "as_percent_of_their_mean_size": 350.0, "equal_times_give_the_opposite_sign_in": ["r²SCAN", "r²SCAN with spin–orbit coupling"]}, "from_that_mean": {"PBEsol": {"sign": "as of holes", "Hall_density_1e22_per_cm3": 14.2, "Hall_density_per_atom": 2.81, "Hall_mobility_for_each_nm_of_path_cm2_V_s": 0.257}}, "by_band_in_r²SCAN_for_equal_paths": {"about": "The bands near the Fermi level, upwards in energy, but for those with next to no part. Two that a screw axis sticks together on a face of the zone count as one.", "bands": [{"percent_of_the_conductivity": 0.4, "part_of_the_mean_Hall_coefficient_1e-10_m3_C": 0.382}, {"percent_of_the_conductivity": 60.2, "part_of_the_mean_Hall_coefficient_1e-10_m3_C": 5.49}, {"percent_of_the_conductivity": 39.4, "part_of_the_mean_Hall_coefficient_1e-10_m3_C": -5.94}, {"percent_of_the_conductivity": 0.0, "part_of_the_mean_Hall_coefficient_1e-10_m3_C": -0.011}]}, "magnetoresistance": {"about": "The rise of the resistivity in a field, in % and to no finer than 0.001, for equal paths. It depends only on the field times the path. A mean is over fields and currents along x, y and z. These values have no lab check.", "transverse_mean": {"r²SCAN": {"100 T nm": 4.0, "1000 T nm": 71.0}, "PBEsol": {"100 T nm": 4.3, "1000 T nm": 74.0}, "LAK": {"100 T nm": 4.3, "1000 T nm": 75.0}, "HSE06": {"100 T nm": 3.9, "1000 T nm": 71.0}, "r²SCAN with spin–orbit coupling": {"100 T nm": 3.8, "1000 T nm": 71.0}}, "longitudinal_mean": {"r²SCAN": {"100 T nm": 2.1, "1000 T nm": 23.0}, "PBEsol": {"100 T nm": 2.3, "1000 T nm": 26.0}, "LAK": {"100 T nm": 2.3, "1000 T nm": 25.0}, "HSE06": {"100 T nm": 2.1, "1000 T nm": 22.0}, "r²SCAN with spin–orbit coupling": {"100 T nm": 1.9, "1000 T nm": 22.0}}, "in_r²SCAN_at_100_T_nm": {"field along x": {"current along x": 1.7, "current along y": 4.1, "current along z": 4.1}, "field along y": {"current along x": 4.1, "current along y": 1.7, "current along z": 4.1}, "field along z": {"current along x": 3.9, "current along y": 3.9, "current along z": 3.0}}}, "Fermi_surface": {"r²SCAN": {"rho_lambda_1e-16_ohm_m2": {"along a": 15.3, "along c": 31.9, "mean": 18.5}, "mean_speed_1e5_m_s": 8.11, "ballistic_conductance_1e15_S_m2": {"(001)": 0.289, "(100)": 0.457, "(110)": 0.462, "(101)": 0.434, "(111)": 0.453}}, "PBEsol": {"rho_lambda_1e-16_ohm_m2": {"along a": 13.8, "along c": 32.3, "mean": 17.1}, "mean_speed_1e5_m_s": 7.89, "ballistic_conductance_1e15_S_m2": {"(001)": 0.297, "(100)": 0.5, "(110)": 0.506, "(101)": 0.473, "(111)": 0.494}}, "LAK": {"rho_lambda_1e-16_ohm_m2": {"along a": 15.5, "along c": 32.5, "mean": 18.7}, "mean_speed_1e5_m_s": 8.29, "ballistic_conductance_1e15_S_m2": {"(001)": 0.283, "(100)": 0.45, "(110)": 0.457, "(101)": 0.428, "(111)": 0.447}}, "HSE06": {"rho_lambda_1e-16_ohm_m2": {"along a": 15.2, "along c": 32.6, "mean": 18.5}, "mean_speed_1e5_m_s": 9.1, "ballistic_conductance_1e15_S_m2": {"(001)": 0.281, "(100)": 0.457, "(110)": 0.465, "(101)": 0.436, "(111)": 0.454}}, "r²SCAN with spin–orbit coupling": {"rho_lambda_1e-16_ohm_m2": {"along a": 15.5, "along c": 32.4, "mean": 18.7}, "mean_speed_1e5_m_s": 8.07, "ballistic_conductance_1e15_S_m2": {"(001)": 0.285, "(100)": 0.452, "(110)": 0.456, "(101)": 0.429, "(111)": 0.446}}}, "at_0_K": {"Hall_coefficient_1e-10_m3_C": {"r²SCAN": {"equal_mean_free_paths": {"field along a": 1.95, "field along c": -2.21, "mean": 0.56}, "equal_relaxation_times": {"field along a": 2.85, "field along c": -1.84, "mean": 1.29}}}, "largest_change_of_a_component_with_finer_meshes_and_sheets_in_r²SCAN": {"equal_mean_free_paths": {"1e-10_m3_C": 0.009, "percent_of_the_largest_component": 0.4}, "equal_relaxation_times": {"1e-10_m3_C": 0.002, "percent_of_the_largest_component": 0.1}}}, "copper_calculated_likewise": {"Hall_coefficient_at_295_K_1e-10_m3_C": {"with_the_phonons'_scattering": {"r²SCAN": -0.399, "PBEsol": -0.389, "RPBE": -0.477}, "equal_mean_free_paths": {"r²SCAN": -0.357, "PBEsol": -0.358, "LAK": -0.35, "HSE06": -0.375}, "equal_relaxation_times": {"r²SCAN": -0.452, "PBEsol": -0.453, "LAK": -0.444, "HSE06": -0.472}}, "transverse_magnetoresistance_at_100_T_nm_percent": {"r²SCAN": 0.027, "PBEsol": 0.027, "LAK": 0.027, "HSE06": 0.028}}, "structure_in_r²SCAN": {"conventional_cell": {"lengths_A": [4.2417, 4.2417, 10.9568], "angles_deg": [90.0, 90.0, 90.0]}, "primitive_vectors_A": [[-2.1208, 2.1208, 5.4784], [2.1208, -2.1208, 5.4784], [2.1208, 2.1208, -5.4784]], "fractional_sites": [["Ca", 0.0, 0.0, 0.0], ["Ga", 0.3873, 0.3873, 0.0], ["Ga", 0.6127, 0.6127, 0.0], ["Al", 0.75, 0.25, 0.5], ["Al", 0.25, 0.75, 0.5]]}, "notes_on_the_results": {"doubts": ["The mean Hall coefficient's sign depends on the scattering: r²SCAN's for equal paths is the opposite of that for equal times, and so may be wrong.", "In r²SCAN its bands' parts of the mean Hall coefficient for equal paths nearly cancel, so unequal scattering could change even its sign.", "In r²SCAN its ρλ differs 2.1-fold between directions, so a polycrystal's Hall coefficient can lie far from this mean."]}, "run_times": ["r²SCAN relaxation of the crystal, with a search for lower electronic states, in our DFT code (5 atoms): 155 s on 32 vCPUs (AMD EPYC).", "r²SCAN Fermi sheets at 295 K, with their orbits in a magnetic field, in our DFT code, in which at least one calculation stopped for want of memory: 38 s on 16 vCPUs (Intel Xeon).", "r²SCAN Fermi sheets at 295 K, with their orbits in a magnetic field, in our DFT code (5 atoms): 162 s on 16 vCPUs (AMD EPYC 9755).", "r²SCAN Fermi sheets at 0 K, with their orbits in a magnetic field, in our DFT code, 2 runs (5 atoms): 55 to 120 s each on 16 vCPUs (Intel Xeon).", "PBEsol Fermi sheets at 295 K, with their orbits in a magnetic field, in our DFT code, in which at least one calculation stopped for want of memory: 32 s on 16 vCPUs (Intel Xeon).", "PBEsol Fermi sheets at 295 K, with their orbits in a magnetic field, in our DFT code (5 atoms): 65 s on 16 vCPUs (AMD EPYC).", "LAK Fermi sheets at 295 K, with their orbits in a magnetic field, in our DFT code, in which at least one calculation stopped for want of memory: 38 s on 16 vCPUs (AMD EPYC).", "LAK Fermi sheets at 295 K, with their orbits in a magnetic field, in our DFT code (5 atoms): 52 s on 16 vCPUs (AMD EPYC).", "HSE06 Fermi sheets at 295 K, with their orbits in a magnetic field, in our DFT code, in which at least one calculation stopped for want of memory: 46 s on 16 vCPUs (AMD EPYC 9R45).", "HSE06 Fermi sheets at 295 K, with their orbits in a magnetic field, in our DFT code (5 atoms): 61 s on 16 vCPUs (AMD EPYC).", "r²SCAN with spin–orbit coupling Fermi sheets at 295 K, with their orbits in a magnetic field, in our DFT code, in which at least one calculation stopped for want of memory: 58 s on 16 vCPUs (AMD EPYC).", "r²SCAN with spin–orbit coupling Fermi sheets at 295 K, with their orbits in a magnetic field, in our DFT code (5 atoms): 77 s on 16 vCPUs (AMD EPYC).", "r²SCAN Fermi sheets at 295 K, for the sum over their triangles, in our DFT code (5 atoms): 578 s on 16 vCPUs (Intel Xeon).", "PBEsol Fermi sheets at 295 K, for the sum over their triangles, in our DFT code, 2 runs (5 atoms): 26 to 199 s each on 16 vCPUs (AMD EPYC).", "LAK Fermi sheets at 295 K, for the sum over their triangles, in our DFT code (5 atoms): 45 s on 16 vCPUs (AMD EPYC).", "HSE06 Fermi sheets at 295 K, for the sum over their triangles, in our DFT code (5 atoms): 105 s on 16 vCPUs (Intel Xeon).", "r²SCAN with spin–orbit coupling Fermi sheets at 295 K, for the sum over their triangles, in our DFT code, in which at least one calculation stopped for want of memory: 102 s on 16 vCPUs (Intel Xeon).", "r²SCAN with spin–orbit coupling Fermi sheets at 295 K, for the sum over their triangles, in our DFT code (5 atoms): 69 s on 32 vCPUs (Intel Xeon)."]}